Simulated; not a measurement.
{"series": "elimination from an adsorbed fragment, as the reaction changes (crystal: Si; face: (001)-2×1; cover of the other sites: H; site: neighbouring atoms of two dimers in one row)", "what_changes": "the reaction", "about": "These values are gathered from the members' own records, and the series may have further members that aren't given here. A pair of members is compared in the methods that have both. The methods disagree on it if two put it in opposite orders, each by more than any stated margin, and it's otherwise too close to tell if one is within that margin. Signs are counted likewise. A percentage is null where the mean size is within the margin. Agreement between methods doesn't show that they're right.", "quantities": [{"quantity": "the barrier from the lowest earlier minimum on the surface to the saddle, in eV", "methods_and_checks": [{"for": ["AsH₂* + H* → AsH* + H₂(g), at neighbouring atoms of two dimers in one row (Si–AsH₂ and Si–H)", "BH₂* + H* → BH* + H₂(g), at neighbouring atoms of two dimers in one row (Si–BH₂ and Si–H)", "SiCl₃* + H* → SiCl₂* + HCl(g), at neighbouring atoms of two dimers in one row (Si–SiCl₃ and Si–H)"], "about": "Plane-wave PAW DFT on slabs in the DFT code, with no zero-point terms. A learned potential proposed the structures, r²SCAN+rVV10 converged them, and any other method is a single point on those. This sort of step hasn't been checked against measurements. Where 17 of our saddles' energies from the gas were set against experiments, mostly for small molecules on silicon and metals, r²SCAN+rVV10 was off by 0.38 eV on average (70% of their mean size), and too low in 16. On the same structures the error was 0.30 eV (55%) in rev-vdW-DF2, 0.28 eV (51%) in RPBE. RPBE has no dispersion term, so can put a state that dispersion binds, as it does a large adsorbed molecule, far too high. The methods' agreement is therefore also counted without it."}, {"for": ["GeH₃* + H* → GeH₂* + H₂(g), at neighbouring atoms of two dimers in one row (Si–GeH₃ and Si–H)", "PH₂* + H* → PH* + H₂(g), at neighbouring atoms of two dimers in one row (Si–PH₂ and Si–H)", "SiH₂CH₃* + H* → SiH₂* + CH₄(g), at neighbouring atoms of two dimers in one row (Si–SiH₂CH₃ and Si–H)", "SiH₂Cl* + H* → SiH₂* + HCl(g), at neighbouring atoms of two dimers in one row (Si–SiH₂Cl and Si–H)", "SiH₃* + H* → SiH₂* + H₂(g), at neighbouring atoms of two dimers in one row (Si–SiH₃ and Si–H)", "Si₂H₅* + H* → SiH₂* + SiH₄(g), at neighbouring atoms of two dimers in one row (Si–Si₂H₅ and Si–H)"], "about": "Plane-wave PAW DFT on slabs in the DFT code, with no zero-point terms. A learned potential proposed the structures, r²SCAN+rVV10 converged them, and any other method is a single point on those. This sort of step hasn't been checked against measurements. Where 17 of our saddles' energies from the gas were set against experiments, mostly for small molecules on silicon and metals, r²SCAN+rVV10 was off by 0.38 eV on average (70% of their mean size), and too low in 16. On the same structures the error was 0.30 eV (55%) in rev-vdW-DF2, 0.28 eV (51%) in RPBE. RPBE has no dispersion term, so can put a state that dispersion binds, as it does a large adsorbed molecule, far too high. The methods' agreement is therefore also counted without it. A value “on a cluster” is a hybrid's on the slab, corrected to the named method on a cluster that is cut from it, and so isn't independent of that hybrid's."}], "members": [{"member": "AsH₂* + H* → AsH* + H₂(g), at neighbouring atoms of two dimers in one row (Si–AsH₂ and Si–H)", "note": "Its own record lists a doubt. Its saddle is very loose, or another motion's.", "r²SCAN+rVV10": 2.07, "HSE06-D3(BJ)": 2.09, "rev-vdW-DF2": 1.99, "RPBE": 1.96}, {"member": "BH₂* + H* → BH* + H₂(g), at neighbouring atoms of two dimers in one row (Si–BH₂ and Si–H)", "note": "No path was found."}, {"member": "GeH₃* + H* → GeH₂* + H₂(g), at neighbouring atoms of two dimers in one row (Si–GeH₃ and Si–H)", "r²SCAN+rVV10": 2.83, "CCSD(T) on a cluster": 3.18, "HSE06-D3(BJ)": 2.84, "rev-vdW-DF2": 2.61, "RPBE": 2.71, "ωB97M-V": 3.11}, {"member": "PH₂* + H* → PH* + H₂(g), at neighbouring atoms of two dimers in one row (Si–PH₂ and Si–H)", "r²SCAN+rVV10": 2.38, "HSE06-D3(BJ)": 2.42, "rev-vdW-DF2": 2.3, "RPBE": 2.28}, {"member": "SiCl₃* + H* → SiCl₂* + HCl(g), at neighbouring atoms of two dimers in one row (Si–SiCl₃ and Si–H)", "note": "Its value was withheld."}, {"member": "SiH₂CH₃* + H* → SiH₂* + CH₄(g), at neighbouring atoms of two dimers in one row (Si–SiH₂CH₃ and Si–H)", "note": "Its own record lists a doubt.", "r²SCAN+rVV10": 2.89, "CCSD(T) on a cluster": 3.13, "HSE06-D3(BJ)": 2.82, "rev-vdW-DF2": 2.73, "RPBE": 2.93, "ωB97M-V": 3.07}, {"member": "SiH₂Cl* + H* → SiH₂* + HCl(g), at neighbouring atoms of two dimers in one row (Si–SiH₂Cl and Si–H)", "r²SCAN+rVV10": 2.87, "CCSD(T) on a cluster": 3.24, "HSE06-D3(BJ)": 2.92, "rev-vdW-DF2": 2.66, "RPBE": 2.76, "ωB97M-V": 3.2}, {"member": "SiH₃* + H* → SiH₂* + H₂(g), at neighbouring atoms of two dimers in one row (Si–SiH₃ and Si–H)", "r²SCAN+rVV10": 3.13, "CCSD(T) on a cluster": 3.55, "HSE06-D3(BJ)": 3.14, "rev-vdW-DF2": 2.97, "RPBE": 3.03, "ωB97M-V": 3.51}, {"member": "Si₂H₅* + H* → SiH₂* + SiH₄(g), at neighbouring atoms of two dimers in one row (Si–Si₂H₅ and Si–H)", "r²SCAN+rVV10": 2.56, "HSE06-D3(BJ)": 2.54, "rev-vdW-DF2": 2.48, "RPBE": 2.68}], "agreement": {"margin": 0.03, "all methods but RPBE and CCSD(T) on a cluster": {"on_each_member's_sign": {"agree": 7, "disagree": 0}, "on_each_pair's_order": {"agree": 19, "disagree": 2}}, "all methods": {"on_each_member's_sign": {"agree": 7, "disagree": 0}, "on_each_pair's_order": {"agree": 18, "disagree": 2, "too_close_to_tell": 1}}, "HSE06-D3(BJ) against r²SCAN+rVV10": {"on_each_member's_sign": {"agree": 7, "disagree": 0}, "on_each_pair's_order": {"agree": 19, "disagree": 0, "too_close_to_tell": 2}, "mean_difference": 0.00571, "mean_absolute_difference_as_percent_of_the_mean_size": 1.2, "mean_absolute_difference_in_changes_between_members_as_percent_of_their_mean_size": 10.9}, "rev-vdW-DF2 against r²SCAN+rVV10": {"on_each_member's_sign": {"agree": 7, "disagree": 0}, "on_each_pair's_order": {"agree": 20, "disagree": 0, "too_close_to_tell": 1}, "mean_difference": -0.141, "mean_absolute_difference_as_percent_of_the_mean_size": 5.3, "mean_absolute_difference_in_changes_between_members_as_percent_of_their_mean_size": 16.9}, "ωB97M-V against r²SCAN+rVV10": {"on_each_member's_sign": {"agree": 4, "disagree": 0}, "on_each_pair's_order": {"agree": 4, "disagree": 1, "too_close_to_tell": 1}, "mean_difference": 0.292, "mean_absolute_difference_as_percent_of_the_mean_size": 10.0, "mean_absolute_difference_in_changes_between_members_as_percent_of_their_mean_size": 70.7}, "RPBE against r²SCAN+rVV10": {"on_each_member's_sign": {"agree": 7, "disagree": 0}, "on_each_pair's_order": {"agree": 19, "disagree": 0, "too_close_to_tell": 2}, "mean_difference": -0.0543, "mean_absolute_difference_as_percent_of_the_mean_size": 3.7, "mean_absolute_difference_in_changes_between_members_as_percent_of_their_mean_size": 22.8}, "CCSD(T) on a cluster against r²SCAN+rVV10": {"on_each_member's_sign": {"agree": 4, "disagree": 0}, "on_each_pair's_order": {"agree": 4, "disagree": 1, "too_close_to_tell": 1}, "mean_difference": 0.345, "mean_absolute_difference_as_percent_of_the_mean_size": 11.8, "mean_absolute_difference_in_changes_between_members_as_percent_of_their_mean_size": 60.9}}}, {"quantity": "the largest rise on the whole way from the reactants to the products, any desorption included, in eV", "methods_and_checks": [{"for": ["AsH₂* + H* → AsH* + H₂(g), at neighbouring atoms of two dimers in one row (Si–AsH₂ and Si–H)", "BH₂* + H* → BH* + H₂(g), at neighbouring atoms of two dimers in one row (Si–BH₂ and Si–H)", "SiCl₃* + H* → SiCl₂* + HCl(g), at neighbouring atoms of two dimers in one row (Si–SiCl₃ and Si–H)"], "about": "Plane-wave PAW DFT on slabs in the DFT code, with no zero-point terms. A learned potential proposed the structures, r²SCAN+rVV10 converged them, and any other method is a single point on those. This sort of step hasn't been checked against measurements. Where 17 of our saddles' energies from the gas were set against experiments, mostly for small molecules on silicon and metals, r²SCAN+rVV10 was off by 0.38 eV on average (70% of their mean size), and too low in 16. On the same structures the error was 0.30 eV (55%) in rev-vdW-DF2, 0.28 eV (51%) in RPBE. RPBE has no dispersion term, so can put a state that dispersion binds, as it does a large adsorbed molecule, far too high. The methods' agreement is therefore also counted without it."}, {"for": ["GeH₃* + H* → GeH₂* + H₂(g), at neighbouring atoms of two dimers in one row (Si–GeH₃ and Si–H)", "PH₂* + H* → PH* + H₂(g), at neighbouring atoms of two dimers in one row (Si–PH₂ and Si–H)", "SiH₂CH₃* + H* → SiH₂* + CH₄(g), at neighbouring atoms of two dimers in one row (Si–SiH₂CH₃ and Si–H)", "SiH₂Cl* + H* → SiH₂* + HCl(g), at neighbouring atoms of two dimers in one row (Si–SiH₂Cl and Si–H)", "SiH₃* + H* → SiH₂* + H₂(g), at neighbouring atoms of two dimers in one row (Si–SiH₃ and Si–H)", "Si₂H₅* + H* → SiH₂* + SiH₄(g), at neighbouring atoms of two dimers in one row (Si–Si₂H₅ and Si–H)"], "about": "Plane-wave PAW DFT on slabs in the DFT code, with no zero-point terms. A learned potential proposed the structures, r²SCAN+rVV10 converged them, and any other method is a single point on those. This sort of step hasn't been checked against measurements. Where 17 of our saddles' energies from the gas were set against experiments, mostly for small molecules on silicon and metals, r²SCAN+rVV10 was off by 0.38 eV on average (70% of their mean size), and too low in 16. On the same structures the error was 0.30 eV (55%) in rev-vdW-DF2, 0.28 eV (51%) in RPBE. RPBE has no dispersion term, so can put a state that dispersion binds, as it does a large adsorbed molecule, far too high. The methods' agreement is therefore also counted without it. A value “on a cluster” is a hybrid's on the slab, corrected to the named method on a cluster that is cut from it, and so isn't independent of that hybrid's."}], "members": [{"member": "AsH₂* + H* → AsH* + H₂(g), at neighbouring atoms of two dimers in one row (Si–AsH₂ and Si–H)", "note": "Its own record lists a doubt. Its saddle is very loose, or another motion's.", "r²SCAN+rVV10": 2.07, "HSE06-D3(BJ)": 2.11, "rev-vdW-DF2": 2.02, "RPBE": 1.96}, {"member": "BH₂* + H* → BH* + H₂(g), at neighbouring atoms of two dimers in one row (Si–BH₂ and Si–H)", "note": "No path was found."}, {"member": "GeH₃* + H* → GeH₂* + H₂(g), at neighbouring atoms of two dimers in one row (Si–GeH₃ and Si–H)", "r²SCAN+rVV10": 2.83, "CCSD(T) on a cluster": 3.18, "HSE06-D3(BJ)": 2.84, "rev-vdW-DF2": 2.61, "RPBE": 2.71, "ωB97M-V": 3.11}, {"member": "PH₂* + H* → PH* + H₂(g), at neighbouring atoms of two dimers in one row (Si–PH₂ and Si–H)", "r²SCAN+rVV10": 2.38, "HSE06-D3(BJ)": 2.42, "rev-vdW-DF2": 2.3, "RPBE": 2.28}, {"member": "SiCl₃* + H* → SiCl₂* + HCl(g), at neighbouring atoms of two dimers in one row (Si–SiCl₃ and Si–H)", "note": "Its value was withheld."}, {"member": "SiH₂CH₃* + H* → SiH₂* + CH₄(g), at neighbouring atoms of two dimers in one row (Si–SiH₂CH₃ and Si–H)", "note": "Its own record lists a doubt.", "r²SCAN+rVV10": 2.89, "CCSD(T) on a cluster": 3.13, "HSE06-D3(BJ)": 2.82, "rev-vdW-DF2": 2.73, "RPBE": 2.93, "ωB97M-V": 3.07}, {"member": "SiH₂Cl* + H* → SiH₂* + HCl(g), at neighbouring atoms of two dimers in one row (Si–SiH₂Cl and Si–H)", "r²SCAN+rVV10": 2.87, "CCSD(T) on a cluster": 3.24, "HSE06-D3(BJ)": 2.92, "rev-vdW-DF2": 2.66, "RPBE": 2.76, "ωB97M-V": 3.2}, {"member": "SiH₃* + H* → SiH₂* + H₂(g), at neighbouring atoms of two dimers in one row (Si–SiH₃ and Si–H)", "r²SCAN+rVV10": 3.13, "CCSD(T) on a cluster": 3.55, "HSE06-D3(BJ)": 3.14, "rev-vdW-DF2": 2.97, "RPBE": 3.03, "ωB97M-V": 3.51}, {"member": "Si₂H₅* + H* → SiH₂* + SiH₄(g), at neighbouring atoms of two dimers in one row (Si–Si₂H₅ and Si–H)", "r²SCAN+rVV10": 2.56, "HSE06-D3(BJ)": 2.54, "rev-vdW-DF2": 2.48, "RPBE": 2.68}], "agreement": {"margin": 0.03, "all methods but RPBE and CCSD(T) on a cluster": {"on_each_member's_sign": {"agree": 7, "disagree": 0}, "on_each_pair's_order": {"agree": 19, "disagree": 2}}, "all methods": {"on_each_member's_sign": {"agree": 7, "disagree": 0}, "on_each_pair's_order": {"agree": 18, "disagree": 2, "too_close_to_tell": 1}}, "HSE06-D3(BJ) against r²SCAN+rVV10": {"on_each_member's_sign": {"agree": 7, "disagree": 0}, "on_each_pair's_order": {"agree": 19, "disagree": 0, "too_close_to_tell": 2}, "mean_difference": 0.00857, "mean_absolute_difference_as_percent_of_the_mean_size": 1.3, "mean_absolute_difference_in_changes_between_members_as_percent_of_their_mean_size": 11.3}, "rev-vdW-DF2 against r²SCAN+rVV10": {"on_each_member's_sign": {"agree": 7, "disagree": 0}, "on_each_pair's_order": {"agree": 20, "disagree": 0, "too_close_to_tell": 1}, "mean_difference": -0.137, "mean_absolute_difference_as_percent_of_the_mean_size": 5.1, "mean_absolute_difference_in_changes_between_members_as_percent_of_their_mean_size": 18.8}, "ωB97M-V against r²SCAN+rVV10": {"on_each_member's_sign": {"agree": 4, "disagree": 0}, "on_each_pair's_order": {"agree": 4, "disagree": 1, "too_close_to_tell": 1}, "mean_difference": 0.292, "mean_absolute_difference_as_percent_of_the_mean_size": 10.0, "mean_absolute_difference_in_changes_between_members_as_percent_of_their_mean_size": 70.7}, "RPBE against r²SCAN+rVV10": {"on_each_member's_sign": {"agree": 7, "disagree": 0}, "on_each_pair's_order": {"agree": 19, "disagree": 0, "too_close_to_tell": 2}, "mean_difference": -0.0543, "mean_absolute_difference_as_percent_of_the_mean_size": 3.7, "mean_absolute_difference_in_changes_between_members_as_percent_of_their_mean_size": 22.8}, "CCSD(T) on a cluster against r²SCAN+rVV10": {"on_each_member's_sign": {"agree": 4, "disagree": 0}, "on_each_pair's_order": {"agree": 4, "disagree": 1, "too_close_to_tell": 1}, "mean_difference": 0.345, "mean_absolute_difference_as_percent_of_the_mean_size": 11.8, "mean_absolute_difference_in_changes_between_members_as_percent_of_their_mean_size": 60.9}}}, {"quantity": "the reaction energy, in eV", "methods_and_checks": [{"for": ["AsH₂* + H* → AsH* + H₂(g), at neighbouring atoms of two dimers in one row (Si–AsH₂ and Si–H)", "BH₂* + H* → BH* + H₂(g), at neighbouring atoms of two dimers in one row (Si–BH₂ and Si–H)", "SiCl₃* + H* → SiCl₂* + HCl(g), at neighbouring atoms of two dimers in one row (Si–SiCl₃ and Si–H)"], "about": "Plane-wave PAW DFT on slabs in the DFT code, with no zero-point terms. A learned potential proposed the structures, r²SCAN+rVV10 converged them, and any other method is a single point on those. This sort of step hasn't been checked against measurements. Where 17 of our saddles' energies from the gas were set against experiments, mostly for small molecules on silicon and metals, r²SCAN+rVV10 was off by 0.38 eV on average (70% of their mean size), and too low in 16. On the same structures the error was 0.30 eV (55%) in rev-vdW-DF2, 0.28 eV (51%) in RPBE. RPBE has no dispersion term, so can put a state that dispersion binds, as it does a large adsorbed molecule, far too high. The methods' agreement is therefore also counted without it."}, {"for": ["GeH₃* + H* → GeH₂* + H₂(g), at neighbouring atoms of two dimers in one row (Si–GeH₃ and Si–H)", "PH₂* + H* → PH* + H₂(g), at neighbouring atoms of two dimers in one row (Si–PH₂ and Si–H)", "SiH₂CH₃* + H* → SiH₂* + CH₄(g), at neighbouring atoms of two dimers in one row (Si–SiH₂CH₃ and Si–H)", "SiH₂Cl* + H* → SiH₂* + HCl(g), at neighbouring atoms of two dimers in one row (Si–SiH₂Cl and Si–H)", "SiH₃* + H* → SiH₂* + H₂(g), at neighbouring atoms of two dimers in one row (Si–SiH₃ and Si–H)", "Si₂H₅* + H* → SiH₂* + SiH₄(g), at neighbouring atoms of two dimers in one row (Si–Si₂H₅ and Si–H)"], "about": "Plane-wave PAW DFT on slabs in the DFT code, with no zero-point terms. A learned potential proposed the structures, r²SCAN+rVV10 converged them, and any other method is a single point on those. This sort of step hasn't been checked against measurements. Where 17 of our saddles' energies from the gas were set against experiments, mostly for small molecules on silicon and metals, r²SCAN+rVV10 was off by 0.38 eV on average (70% of their mean size), and too low in 16. On the same structures the error was 0.30 eV (55%) in rev-vdW-DF2, 0.28 eV (51%) in RPBE. RPBE has no dispersion term, so can put a state that dispersion binds, as it does a large adsorbed molecule, far too high. The methods' agreement is therefore also counted without it. A value “on a cluster” is a hybrid's on the slab, corrected to the named method on a cluster that is cut from it, and so isn't independent of that hybrid's."}], "members": [{"member": "AsH₂* + H* → AsH* + H₂(g), at neighbouring atoms of two dimers in one row (Si–AsH₂ and Si–H)", "note": "Its own record lists a doubt.", "r²SCAN+rVV10": 1.25, "HSE06-D3(BJ)": 1.29, "rev-vdW-DF2": 1.07, "RPBE": 0.98}, {"member": "BH₂* + H* → BH* + H₂(g), at neighbouring atoms of two dimers in one row (Si–BH₂ and Si–H)", "r²SCAN+rVV10": 1.07, "HSE06-D3(BJ)": 1.19, "rev-vdW-DF2": 0.96, "RPBE": 0.8, "ωB97M-V": 1.32}, {"member": "GeH₃* + H* → GeH₂* + H₂(g), at neighbouring atoms of two dimers in one row (Si–GeH₃ and Si–H)", "r²SCAN+rVV10": 1.12, "CCSD(T) on a cluster": 1.24, "HSE06-D3(BJ)": 1.16, "rev-vdW-DF2": 0.97, "RPBE": 0.9, "ωB97M-V": 1.28}, {"member": "PH₂* + H* → PH* + H₂(g), at neighbouring atoms of two dimers in one row (Si–PH₂ and Si–H)", "r²SCAN+rVV10": 1.53, "HSE06-D3(BJ)": 1.59, "rev-vdW-DF2": 1.35, "RPBE": 1.27}, {"member": "SiCl₃* + H* → SiCl₂* + HCl(g), at neighbouring atoms of two dimers in one row (Si–SiCl₃ and Si–H)", "note": "Its own record lists a doubt. Its largest rise ends at a product far above its lowest.", "r²SCAN+rVV10": 2.11, "HSE06-D3(BJ)": 2.1, "rev-vdW-DF2": 1.94, "RPBE": 1.54}, {"member": "SiH₂CH₃* + H* → SiH₂* + CH₄(g), at neighbouring atoms of two dimers in one row (Si–SiH₂CH₃ and Si–H)", "note": "Its own record lists a doubt.", "r²SCAN+rVV10": 1.01, "HSE06-D3(BJ)": 1.02, "rev-vdW-DF2": 0.91, "RPBE": 0.67, "ωB97M-V": 1.16}, {"member": "SiH₂Cl* + H* → SiH₂* + HCl(g), at neighbouring atoms of two dimers in one row (Si–SiH₂Cl and Si–H)", "r²SCAN+rVV10": 2.05, "CCSD(T) on a cluster": 2.12, "HSE06-D3(BJ)": 2.04, "rev-vdW-DF2": 1.91, "RPBE": 1.69, "ωB97M-V": 2.17}, {"member": "SiH₃* + H* → SiH₂* + H₂(g), at neighbouring atoms of two dimers in one row (Si–SiH₃ and Si–H)", "r²SCAN+rVV10": 1.25, "CCSD(T) on a cluster": 1.38, "HSE06-D3(BJ)": 1.3, "rev-vdW-DF2": 1.13, "RPBE": 1.06, "ωB97M-V": 1.42}, {"member": "Si₂H₅* + H* → SiH₂* + SiH₄(g), at neighbouring atoms of two dimers in one row (Si–Si₂H₅ and Si–H)", "r²SCAN+rVV10": 1.25, "CCSD(T) on a cluster": 1.3, "HSE06-D3(BJ)": 1.34, "rev-vdW-DF2": 1.15, "RPBE": 0.93, "ωB97M-V on a cluster": 1.3}], "agreement": {"margin": 0.03, "all methods but RPBE and CCSD(T) on a cluster and ωB97M-V on a cluster": {"on_each_member's_sign": {"agree": 9, "disagree": 0}, "on_each_pair's_order": {"agree": 31, "disagree": 1, "too_close_to_tell": 4}}, "all methods": {"on_each_member's_sign": {"agree": 9, "disagree": 0}, "on_each_pair's_order": {"agree": 30, "disagree": 4, "too_close_to_tell": 2}}, "HSE06-D3(BJ) against r²SCAN+rVV10": {"on_each_member's_sign": {"agree": 9, "disagree": 0}, "on_each_pair's_order": {"agree": 32, "disagree": 0, "too_close_to_tell": 4}, "mean_difference": 0.0433, "mean_absolute_difference_as_percent_of_the_mean_size": 3.4, "mean_absolute_difference_in_changes_between_members_as_percent_of_their_mean_size": 11.4}, "rev-vdW-DF2 against r²SCAN+rVV10": {"on_each_member's_sign": {"agree": 9, "disagree": 0}, "on_each_pair's_order": {"agree": 31, "disagree": 0, "too_close_to_tell": 5}, "mean_difference": -0.139, "mean_absolute_difference_as_percent_of_the_mean_size": 9.9, "mean_absolute_difference_in_changes_between_members_as_percent_of_their_mean_size": 8.7}, "ωB97M-V against r²SCAN+rVV10": {"on_each_member's_sign": {"agree": 5, "disagree": 0}, "on_each_pair's_order": {"agree": 9, "disagree": 1}, "mean_difference": 0.17, "mean_absolute_difference_as_percent_of_the_mean_size": 13.1, "mean_absolute_difference_in_changes_between_members_as_percent_of_their_mean_size": 12.4}, "RPBE against r²SCAN+rVV10": {"on_each_member's_sign": {"agree": 9, "disagree": 0}, "on_each_pair's_order": {"agree": 31, "disagree": 1, "too_close_to_tell": 4}, "mean_difference": -0.311, "mean_absolute_difference_as_percent_of_the_mean_size": 22.2, "mean_absolute_difference_in_changes_between_members_as_percent_of_their_mean_size": 26.3}, "CCSD(T) on a cluster against r²SCAN+rVV10": {"on_each_member's_sign": {"agree": 4, "disagree": 0}, "on_each_pair's_order": {"agree": 5, "disagree": 0, "too_close_to_tell": 1}, "mean_difference": 0.0925, "mean_absolute_difference_as_percent_of_the_mean_size": 6.5, "mean_absolute_difference_in_changes_between_members_as_percent_of_their_mean_size": 10.4}}}]}